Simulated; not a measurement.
{"series": "Capture at the levels of Sc_Hf–Ti_Hf in monoclinic HfO₂", "what_changes": "the charge", "about": "These values are gathered from the members' own records, and the series may have further members that aren't given here. A pair of members is compared in the methods that have both. The methods disagree on it if two put it in opposite orders, each by more than any stated margin, and it's otherwise too close to tell if one is within that margin. Signs are counted likewise. A percentage is null where the mean size is within the margin. Agreement between methods doesn't show that they're right.", "quantities": [{"quantity": "the level above the valence band, in eV", "methods_and_checks": ["DFT, in supercells of 120 to 224 sites, with the screened hybrid HSE06, r²SCAN with 1/ε∞ of exact exchange (DD-r²SCAN), the middle-range hybrid HISS and plain r²SCAN. Each has its own band edges and its own curves, along the line between the two charges' minima. A small v is a vacancy. HSE06's levels passed their lab check, missing 55 measured ones, mostly in Si, Ge and GaN, by 0.13 eV on average (10% of the gap), while HISS's and r²SCAN's failed it. HSE06's differences within a host missed by 0.14 eV, nearly their own mean size, its only three in oxides were about 0.4 eV too shallow, and no gate oxide or silicon nitride was checked."], "members": [{"member": "(+2/+1)", "note": "Its own record has further notes. The search for starts, in HSE06 or r²SCAN, met a state well under its own lowest Sc_Hf–Ti_Hf(+2), at this charge or another, in which the host had rearranged further or another defect had formed. That state wasn't taken as a start. The search for starts, in HSE06 or r²SCAN, met a state well under its own lowest Sc_Hf–Ti_Hf(+1), at this charge or another, in which the host had rearranged further or another defect had formed. That state wasn't taken as a start.", "HSE06": 0.25, "DD-r²SCAN": 0.79}, {"member": "(+1/0)", "note": "Its own record has further notes. The search for starts, in HSE06 or r²SCAN, met a state well under its own lowest Sc_Hf–Ti_Hf(+1), at this charge or another, in which the host had rearranged further or another defect had formed. That state wasn't taken as a start. The search for starts, in HSE06 or r²SCAN, met a state well under its own lowest Sc_Hf–Ti_Hf(0), at this charge or another, in which the host had rearranged further or another defect had formed. That state wasn't taken as a start.", "HSE06": 0.39, "DD-r²SCAN": 0.87, "HISS": 0.91}, {"member": "(0/-1)", "note": "Its own record has further notes. The search for starts, in HSE06 or r²SCAN, met a state well under its own lowest Sc_Hf–Ti_Hf(0), at this charge or another, in which the host had rearranged further or another defect had formed. That state wasn't taken as a start.", "HSE06": 0.54, "DD-r²SCAN": 1.03, "HISS": 1.08}, {"member": "(-1/-2)", "note": "Its own record has further notes.", "HSE06": 4.04, "DD-r²SCAN": 4.35, "HISS": 4.22, "r²SCAN": 3.6}, {"member": "(-2/-3)", "note": "Its own record has further notes. It's outside the gap in r²SCAN.", "HSE06": 5.47, "DD-r²SCAN": 5.83, "HISS": 6.04, "r²SCAN": 4.6}], "agreement": {"margin": 0.03, "all methods": {"on_each_member's_sign": {"agree": 5, "disagree": 0}, "on_each_pair's_order": {"agree": 10, "disagree": 0}}, "DD-r²SCAN against HSE06": {"on_each_member's_sign": {"agree": 5, "disagree": 0}, "on_each_pair's_order": {"agree": 10, "disagree": 0}, "mean_difference": 0.436, "mean_absolute_difference_as_percent_of_the_mean_size": 20.4, "mean_absolute_difference_in_changes_between_members_as_percent_of_their_mean_size": 4.2}, "HISS against HSE06": {"on_each_member's_sign": {"agree": 4, "disagree": 0}, "on_each_pair's_order": {"agree": 6, "disagree": 0}, "mean_difference": 0.453, "mean_absolute_difference_as_percent_of_the_mean_size": 17.3, "mean_absolute_difference_in_changes_between_members_as_percent_of_their_mean_size": 6.4}, "r²SCAN against HSE06": {"on_each_member's_sign": {"disagree": 0}, "on_each_pair's_order": {"disagree": 0}, "mean_difference": -0.655, "mean_absolute_difference_as_percent_of_the_mean_size": 13.8, "mean_absolute_difference_in_changes_between_members_as_percent_of_their_mean_size": 30.1}}}, {"quantity": "the mean of the two charges' relaxation energies, in eV", "methods_and_checks": ["DFT, in supercells of 120 to 224 sites, with the screened hybrid HSE06, r²SCAN with 1/ε∞ of exact exchange (DD-r²SCAN), the middle-range hybrid HISS and plain r²SCAN. Each has its own band edges and its own curves, along the line between the two charges' minima. A small v is a vacancy. These missed their lab check: 20 in HSE06, mostly in GaN, were too large by 0.17 eV on average (53% of their mean), as an offset and not a factor, though changes within a host were good to 28%."], "members": [{"member": "(+2/+1)", "note": "Its own record has further notes. HSE06's and DD-r²SCAN's rest on an extended curve.", "HSE06": 1.22, "DD-r²SCAN": 1.32}, {"member": "(+1/0)", "note": "Its own record has further notes. HSE06's, DD-r²SCAN's and HISS's rest on an extended curve.", "HSE06": 1.18, "DD-r²SCAN": 1.28, "HISS": 1.44}, {"member": "(0/-1)", "note": "Its own record has further notes. HSE06's, DD-r²SCAN's and HISS's rest on an extended curve.", "HSE06": 1.18, "DD-r²SCAN": 1.25, "HISS": 1.42}, {"member": "(-1/-2)", "note": "Its own record has further notes.", "HSE06": 1.05, "DD-r²SCAN": 1.1, "HISS": 1.16, "r²SCAN": 0.91}, {"member": "(-2/-3)", "note": "Its own record has further notes. r²SCAN's rests on an extended curve.", "HSE06": 0.87, "DD-r²SCAN": 0.94, "HISS": 1.02, "r²SCAN": 0.67}], "agreement": {"margin": 0.03, "all methods": {"on_each_member's_sign": {"agree": 5, "disagree": 0}, "on_each_pair's_order": {"agree": 9, "disagree": 0}}, "DD-r²SCAN against HSE06": {"on_each_member's_sign": {"agree": 5, "disagree": 0}, "on_each_pair's_order": {"agree": 9, "disagree": 0}, "mean_difference": 0.078, "mean_absolute_difference_as_percent_of_the_mean_size": 7.1, "mean_absolute_difference_in_changes_between_members_as_percent_of_their_mean_size": 15.7}, "HISS against HSE06": {"on_each_member's_sign": {"agree": 4, "disagree": 0}, "on_each_pair's_order": {"agree": 5, "disagree": 0}, "mean_difference": 0.19, "mean_absolute_difference_as_percent_of_the_mean_size": 17.8, "mean_absolute_difference_in_changes_between_members_as_percent_of_their_mean_size": 50.9}, "r²SCAN against HSE06": {"on_each_member's_sign": {"disagree": 0}, "on_each_pair's_order": {"disagree": 0}, "mean_difference": -0.17, "mean_absolute_difference_as_percent_of_the_mean_size": 17.7, "mean_absolute_difference_in_changes_between_members_as_percent_of_their_mean_size": 33.3}}}, {"quantity": "the classical barrier to capturing an electron, in eV, where the level is in the gap and the curves give one under 2.5", "methods_and_checks": ["DFT, in supercells of 120 to 224 sites, with the screened hybrid HSE06, r²SCAN with 1/ε∞ of exact exchange (DD-r²SCAN), the middle-range hybrid HISS and plain r²SCAN. Each has its own band edges and its own curves, along the line between the two charges' minima. A small v is a vacancy. These missed their lab check: half of 16 in HSE06 were 0.12 to 2.3 eV where the measured activation energy is under 0.09, so a high one doesn't show that the real capture is slow."], "members": [{"member": "(+2/+1)", "note": "Its own record has further notes. HSE06's is over 2.5."}, {"member": "(+1/0)", "note": "Its own record has further notes. HSE06's is over 2.5."}, {"member": "(0/-1)", "note": "Its own record has further notes. HSE06's is over 2.5."}, {"member": "(-1/-2)", "note": "Its own record has further notes. r²SCAN's rests on an extended curve.", "HSE06": 0.09, "r²SCAN": 0.0}, {"member": "(-2/-3)", "note": "Its own record has further notes.", "DD-r²SCAN": 0.01, "HISS": 0.06}]}, {"quantity": "the classical barrier to capturing a hole, in eV, where the level is in the gap and the curves give one under 2.5", "methods_and_checks": ["DFT, in supercells of 120 to 224 sites, with the screened hybrid HSE06, r²SCAN with 1/ε∞ of exact exchange (DD-r²SCAN), the middle-range hybrid HISS and plain r²SCAN. Each has its own band edges and its own curves, along the line between the two charges' minima. A small v is a vacancy. These missed their lab check: half of 16 in HSE06 were 0.12 to 2.3 eV where the measured activation energy is under 0.09, so a high one doesn't show that the real capture is slow."], "members": [{"member": "(+2/+1)", "note": "Its own record has further notes. HSE06's and DD-r²SCAN's rest on an extended curve.", "DD-r²SCAN": 0.07}, {"member": "(+1/0)", "note": "Its own record has further notes. HSE06's, DD-r²SCAN's and HISS's rest on an extended curve.", "DD-r²SCAN": 0.02, "HISS": 0.04}, {"member": "(0/-1)", "note": "Its own record has further notes. HSE06's, DD-r²SCAN's and HISS's rest on an extended curve.", "HSE06": 0.07, "DD-r²SCAN": 0.0, "HISS": 0.02}, {"member": "(-1/-2)", "note": "Its own record has further notes. HSE06's is over 2.5."}, {"member": "(-2/-3)", "note": "Its own record has further notes. HSE06's is over 2.5."}]}]}